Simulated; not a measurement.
{"series": "OH replaced by X (1.6 per nm², or 1/4 for each (1×1) cell of the unreconstructed face), on Si₀.₅Ge₀.₅(100), with OH on each dimer's Si and H on its Ge, on alternate sides of the row", "what_changes": "the halogen X", "about": "These values are gathered from the members' own records, and the series may have further members that aren't given here. A pair of members is compared in the methods that have both. The methods disagree on it if two put it in opposite orders, each by more than any stated margin, and it's otherwise too close to tell if one is within that margin. Signs are counted likewise. A percentage is null where the mean size is within the margin. Agreement between methods doesn't show that they're right.", "quantities": [{"quantity": "the mean energy of OH(surface) + HX(g) → X(surface) + H₂O(g), in eV", "methods_and_checks": ["r²SCAN+rVV10, on the lowest structures that a search on learned potentials and DFT's relaxations found. A mean or a change counts from the starting surface. RPBE, rev-vdW-DF2 and HSE06 are single points on the r²SCAN+rVV10 structures and lattice, and of those only rev-vdW-DF2 has dispersion. The cell keeps the untreated lattice, so a modified layer can be strained. Energies have no zero-point, thermal or spin–orbit terms, and none is a barrier. Against measurements, r²SCAN+rVV10 overbound atoms on metals by a mean 12% of their bonds (28% for halogens), where RPBE erred by 5%, and its shifts of levels were off by 38%. Both missed our marks. No binding energy was checked on a semiconductor."], "members": [{"member": "F", "note": "The added atoms lie on the surface, and break none of its back bonds.", "r²SCAN+rVV10": -0.41, "RPBE": -0.44, "rev-vdW-DF2": -0.39, "HSE06": -0.42}, {"member": "Cl", "note": "The added atoms lie on the surface, and break none of its back bonds.", "r²SCAN+rVV10": -0.23, "RPBE": -0.24, "rev-vdW-DF2": -0.25, "HSE06": -0.24}], "agreement": {"margin": 0.03, "all methods": {"on_each_member's_sign": {"agree": 2, "disagree": 0}, "on_each_pair's_order": {"agree": 1, "disagree": 0}}, "RPBE against r²SCAN+rVV10": {"on_each_member's_sign": {"agree": 2, "disagree": 0}, "on_each_pair's_order": {"agree": 1, "disagree": 0}, "mean_difference": -0.02, "mean_absolute_difference_as_percent_of_the_mean_size": 6.3, "mean_absolute_difference_in_changes_between_members_as_percent_of_their_mean_size": 11.1}, "rev-vdW-DF2 against r²SCAN+rVV10": {"on_each_member's_sign": {"agree": 2, "disagree": 0}, "on_each_pair's_order": {"agree": 1, "disagree": 0}, "mean_difference": 0.0, "mean_absolute_difference_as_percent_of_the_mean_size": 6.2, "mean_absolute_difference_in_changes_between_members_as_percent_of_their_mean_size": 22.2}, "HSE06 against r²SCAN+rVV10": {"on_each_member's_sign": {"agree": 2, "disagree": 0}, "on_each_pair's_order": {"agree": 1, "disagree": 0}, "mean_difference": -0.01, "mean_absolute_difference_as_percent_of_the_mean_size": 3.1, "mean_absolute_difference_in_changes_between_members_as_percent_of_their_mean_size": 0.0}}}, {"quantity": "the rise of the vacuum level over the slab's inside, in eV", "methods_and_checks": ["r²SCAN+rVV10, on the lowest structures that a search on learned potentials and DFT's relaxations found. A mean or a change counts from the starting surface. RPBE, rev-vdW-DF2 and HSE06 are single points on the r²SCAN+rVV10 structures and lattice, and of those only rev-vdW-DF2 has dispersion. The cell keeps the untreated lattice, so a modified layer can be strained. Energies have no zero-point, thermal or spin–orbit terms, and none is a barrier. Against measurements, r²SCAN+rVV10 overbound atoms on metals by a mean 12% of their bonds (28% for halogens), where RPBE erred by 5%, and its shifts of levels were off by 38%. Both missed our marks. No binding energy was checked on a semiconductor."], "members": [{"member": "F", "r²SCAN+rVV10": 0.48, "RPBE": 0.46, "rev-vdW-DF2": 0.46, "HSE06": 0.48}, {"member": "Cl", "r²SCAN+rVV10": 0.41, "RPBE": 0.4, "rev-vdW-DF2": 0.39, "HSE06": 0.41}], "agreement": {"margin": 0.03, "all methods": {"on_each_member's_sign": {"agree": 2, "disagree": 0}, "on_each_pair's_order": {"agree": 1, "disagree": 0}}, "RPBE against r²SCAN+rVV10": {"on_each_member's_sign": {"agree": 2, "disagree": 0}, "on_each_pair's_order": {"agree": 1, "disagree": 0}, "mean_difference": -0.015, "mean_absolute_difference_as_percent_of_the_mean_size": 3.4, "mean_absolute_difference_in_changes_between_members_as_percent_of_their_mean_size": 14.3}, "rev-vdW-DF2 against r²SCAN+rVV10": {"on_each_member's_sign": {"agree": 2, "disagree": 0}, "on_each_pair's_order": {"agree": 1, "disagree": 0}, "mean_difference": -0.02, "mean_absolute_difference_as_percent_of_the_mean_size": 4.5, "mean_absolute_difference_in_changes_between_members_as_percent_of_their_mean_size": 0.0}, "HSE06 against r²SCAN+rVV10": {"on_each_member's_sign": {"agree": 2, "disagree": 0}, "on_each_pair's_order": {"agree": 1, "disagree": 0}, "mean_difference": 0.0, "mean_absolute_difference_as_percent_of_the_mean_size": 0.0, "mean_absolute_difference_in_changes_between_members_as_percent_of_their_mean_size": 0.0}}}, {"quantity": "the energy to take off SiX(g), in eV", "methods_and_checks": ["r²SCAN+rVV10. Each value is one local removal from the lowest structure that a search found, with ligands from within 5 Å. What stays behind was only relaxed, so a value is an upper bound, and can jump by several eV between members with the atom that was within reach and how well its hole heals. All the methods share those structures, so their agreement doesn't make such a jump a trend in etching. None has been checked against a measurement. RPBE, rev-vdW-DF2 and HSE06 are single points on the r²SCAN+rVV10 structures and lattice, and of those only rev-vdW-DF2 has dispersion. The cell keeps the untreated lattice, so a modified layer can be strained. Energies have no zero-point, thermal or spin–orbit terms, and none is a barrier."], "members": [{"member": "F", "note": "Bonds cut: 3 Ge–Si. It had 1 of its 1 ligand already. For this product no atom was tried with its neighbours' ligands, which could cost less.", "r²SCAN+rVV10": 5.73, "RPBE": 4.54, "rev-vdW-DF2": 5.04, "HSE06": 5.54}, {"member": "Cl", "note": "Bonds cut: 2 Ge–Si and 1 Si–Si. It had 1 of its 1 ligand already. For this product no atom was tried with its neighbours' ligands, which could cost less.", "r²SCAN+rVV10": 6.11, "RPBE": 4.95, "rev-vdW-DF2": 5.52, "HSE06": 5.93}], "agreement": {"margin": 0.03, "all methods": {"on_each_member's_sign": {"agree": 2, "disagree": 0}, "on_each_pair's_order": {"agree": 1, "disagree": 0}}, "RPBE against r²SCAN+rVV10": {"on_each_member's_sign": {"agree": 2, "disagree": 0}, "on_each_pair's_order": {"agree": 1, "disagree": 0}, "mean_difference": -1.18, "mean_absolute_difference_as_percent_of_the_mean_size": 19.8, "mean_absolute_difference_in_changes_between_members_as_percent_of_their_mean_size": 7.9}, "rev-vdW-DF2 against r²SCAN+rVV10": {"on_each_member's_sign": {"agree": 2, "disagree": 0}, "on_each_pair's_order": {"agree": 1, "disagree": 0}, "mean_difference": -0.64, "mean_absolute_difference_as_percent_of_the_mean_size": 10.8, "mean_absolute_difference_in_changes_between_members_as_percent_of_their_mean_size": 26.3}, "HSE06 against r²SCAN+rVV10": {"on_each_member's_sign": {"agree": 2, "disagree": 0}, "on_each_pair's_order": {"agree": 1, "disagree": 0}, "mean_difference": -0.185, "mean_absolute_difference_as_percent_of_the_mean_size": 3.1, "mean_absolute_difference_in_changes_between_members_as_percent_of_their_mean_size": 2.6}}}]}